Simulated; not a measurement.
{"reaction": "[InH2Et]2 → 2 InH2Et", "what": "Splitting the dimer of ethyldihydridoindium, in the gas", "ligands": {"Et": "ethyl"}, "about": "Each species is calculated as one uncharged molecule in vacuum, in its lowest form found, whatever its form in a real solid, liquid or vapour. Molecules are chosen to fill series, and some have never been made.", "series": ["Splitting the dimer of MH2Et, in the gas", "Splitting the dimer of InEtZ2, in the gas", "Splitting the dimer of InH2Z, in the gas"], "method": {"program": "The DFT code, in Gaussian basis sets, with all electrons and scalar relativity (X2C).", "structures": "Shapes, conformers and spins were searched with the learned potential OrbMol-v2. The lowest few of each spin were then relaxed in PBE0-D3(BJ), which also gave the harmonic vibrations. That used x2c-TZVPPall on C and H, and the energies' basis on other atoms.", "energies": "Single points on those structures, each with a search for lower electronic states, in x2c-TZVPPall (quadruple zeta from K on) with added diffuse functions, and with no counterpoise correction. Open shells are unrestricted, and so is a singlet where that lowers it. Each species has the spin that is lowest in ωB97M-V, which is the main method. ωB97M(2) is a double hybrid.", "CCSD(T)": "On restricted Hartree–Fock orbitals, in x2c-TZVPPall, plus MP2's change on going to x2c-QZVPPall with added diffuse functions. Hf to Hg instead have cc-pwCVTZ-PP and cc-pwCVQZ-PP, with core potentials. The valence is correlated, with any shells just under it, and the rest is frozen. It isn't extrapolated to a complete basis.", "thermal_terms": "An ideal gas at 1 bar, of rigid rotors with PBE0-D3(BJ)'s unscaled harmonic vibrations. The entropy of modes under about 100 cm⁻¹ is damped by Grimme's formula. Only one conformer counts, so entropies and free energies of floppy molecules are rough. All the methods share these terms, and the spin–orbit shift.", "charges_and_bond_orders": "Intrinsic charges and spin populations come from the DFT code's own form of intrinsic atomic orbitals, and bond orders are Wiberg–Mayer indices in similar orbitals.", "spin_orbit_coupling": "Its shift is that of self-consistent two-component PBE0, in a triple-zeta basis with spin–orbit core potentials on heavy atoms. A light degenerate radical has its first-order lowering instead, and a free F, Cl or Br atom has its hydride's shift plus that lowering (an atom's from the DFT code's built-in PBE atom)."}, "check_against_measurements": "This reaction counts as unchecked, as the check had too few cases like it. On 20 measured enthalpies of splitting dimers (halides of Li, Na, K, Al, Ga, In, Sn and Fe, and Al2Me6), ωB97M-V is off by a mean of 5 kJ/mol (3.1%), and passes the marks that were set beforehand.", "check_of_the_search": "Of 139 random reactions that were searched again, with 2.5 times the effort and other random starts, 0 of 263 species and 2 of 32 saddles came out over 4 kJ/mol lower. The largest fall in a barrier was 41 kJ/mol (13%). The reaction enthalpies moved by a mean of 0.1 kJ/mol (0.04%). That leaves out 1 whose repeat hadn't ended.", "products_less_reactants": {"enthalpy_at_298_K_kJ_per_mol": {"ωB97M-V": 99.1, "PBE0-D3(BJ)": 106.9, "r²SCAN-D4": 110.8, "ωB97M(2)": 105.0, "CCSD(T)": 106.0}, "agreement": "The 5 values agree on its sign. They span 12 kJ/mol, or 12% of ωB97M-V's.", "its_parts_kJ_per_mol": {"ωB97M-V electronic energy": 108.6, "spin–orbit shift": -0.4, "PBE0-D3(BJ) zero-point energy": -11.0, "heating to 298 K": 1.9}, "PBE0-D3(BJ)_entropy_at_298_K_J_per_mol_K": 193, "ωB97M-V_Gibbs_energy_at_1_bar_kJ_per_mol": {"298 K": 42, "500 K": 0, "700 K": -41}, "D3(BJ)_dispersion's_part_of_PBE0's_value_kJ_per_mol": 13.8}, "ceilings_on_the_rate": {"method": "A rough ceiling, as no path was searched: the equilibrium constant, times the rate at which the two products would rejoin if every collision of hard spheres 5 Å across did so, and at most kT/h. A barrier to rejoining, a change of spin or the need to line up makes the real rate lower, perhaps by powers of ten. It's the forward rate alone, in the high-pressure limit, so a small molecule at a reactor's pressure can be far slower, and a surface far faster. The rates aren't checked against measurements, and an error of 10 kJ/mol changes one 8-fold at 300 °C. The methods share their entropies, whose error can be tenfold too, and isn't in the spread.", "200 °C": {"log10_of_the_rate_per_s": {"ωB97M-V": 8.7, "PBE0-D3(BJ)": 7.9, "r²SCAN-D4": 7.4, "ωB97M(2)": 8.1, "CCSD(T)": 8.0}, "spread_across_methods_in_powers_of_ten": 1.3, "in_ωB97M-V": {"set_by": "the products' parting", "ΔH_kJ_per_mol": 98, "log10_of_the_prefactor_of_exp(−ΔH/RT)_per_s": 19.6}}, "300 °C": {"log10_of_the_rate_per_s": {"ωB97M-V": 10.7, "PBE0-D3(BJ)": 10.0, "r²SCAN-D4": 9.6, "ωB97M(2)": 10.1, "CCSD(T)": 10.1}, "spread_across_methods_in_powers_of_ten": 1.1, "in_ωB97M-V": {"set_by": "the products' parting", "ΔH_kJ_per_mol": 97, "log10_of_the_prefactor_of_exp(−ΔH/RT)_per_s": 19.5}}, "400 °C": {"log10_of_the_rate_per_s": {"ωB97M-V": 12.0, "PBE0-D3(BJ)": 11.4, "r²SCAN-D4": 11.1, "ωB97M(2)": 11.6, "CCSD(T)": 11.5}, "spread_across_methods_in_powers_of_ten": 0.9, "in_ωB97M-V": {"set_by": "the products' parting", "ΔH_kJ_per_mol": 96, "log10_of_the_prefactor_of_exp(−ΔH/RT)_per_s": 19.5}}}, "species": [{"species": "[InH2Et]2", "name": "ethyldihydridoindium dimer", "formula": "C4H14In2", "spin": "singlet", "starts_relaxed": {"by the learned potential": 64, "by DFT, until clearly higher": 3}, "in_PBE0-D3(BJ)": {"bonds_to_the_centre": [{"ligand": "H", "count": 2, "binds": "bridging", "distances_Å": {"In–H": [1.954, 1.955]}, "sum_of_those_bonds'_orders": 0.91, "ligand's_intrinsic_charge_e": -0.19}, {"ligand": "H", "count": 2, "distances_Å": {"In–H": 1.714}, "bond_order": 0.93, "relaxed_force_constant_N_per_m": 194, "ligand's_intrinsic_charge_e": -0.16}, {"ligand": "Et", "count": 2, "distances_Å": {"In–C": 2.156}, "bond_order": 0.89, "relaxed_force_constant_N_per_m": 190, "ligand's_intrinsic_charge_e": -0.25}], "angles_degrees": {"C–In–H": [106, 135], "H–In–H": [81, 107]}, "distance_between_the_centres_Å": 2.967, "bond_order_between_the_centres": 0.34, "centre's_charge_e": {"intrinsic": 0.6, "Bader": 1.13}, "dipole_moment_D": 0.0, "highest_filled_level_eV": -7.15, "orbital_gap_eV": 6.29, "zero_point_energy_kJ_per_mol": 407.3, "entropy_at_298_K_J_per_mol_K": 458, "strongest_harmonic_infrared_bands_[cm⁻¹,km/mol]": [[653, 268], [1075, 269], [1169, 936], [1215, 264], [1834, 418]], "atoms_Å": "In 0.000 0.000 0.000; H -0.928 1.077 1.342; H -0.082 0.854 -1.484; C 1.049 -1.703 2.358; C 1.532 -1.095 1.050; H 0.228 -2.405 2.201; H 1.850 -2.248 2.868; H 0.686 -0.940 3.050; H 1.904 -1.866 0.371; H 2.362 -0.405 1.219; In -2.564 0.020 1.492; H -2.481 -0.834 2.976; H -1.637 -1.056 0.152; C -3.614 1.712 -0.871; C -4.094 1.118 0.444; H -2.785 2.408 -0.723; H -4.412 2.262 -1.380; H -3.262 0.941 -1.560; H -4.457 1.896 1.119; H -4.931 0.434 0.284"}}, {"species": "InH2Et", "name": "ethyldihydridoindium", "formula": "C2H7In", "spin": "singlet", "starts_relaxed": {"by the learned potential": 24, "by DFT, until clearly higher": 2}, "in_PBE0-D3(BJ)": {"bonds_to_the_centre": [{"ligand": "H", "count": 2, "distances_Å": {"In–H": 1.733}, "bond_order": 0.92, "relaxed_force_constant_N_per_m": 182, "ligand's_intrinsic_charge_e": -0.19}, {"ligand": "Et", "count": 1, "distances_Å": {"In–C": 2.166}, "bond_order": 0.87, "relaxed_force_constant_N_per_m": 184, "ligand's_intrinsic_charge_e": -0.29}], "angles_degrees": {"C–In–H": [120, 121], "H–In–H": [119]}, "centre's_charge_e": {"intrinsic": 0.68, "Bader": 1.13}, "dipole_moment_D": 0.83, "highest_filled_level_eV": -7.09, "orbital_gap_eV": 5.53, "zero_point_energy_kJ_per_mol": 198.2, "entropy_at_298_K_J_per_mol_K": 325, "strongest_harmonic_infrared_bands_[cm⁻¹,km/mol]": [[355, 56], [450, 65], [604, 182], [631, 74], [1779, 520]], "atoms_Å": "In 0.000 0.000 0.000; H 1.050 0.646 -1.218; H -1.095 -1.279 -0.416; C -0.946 0.115 2.986; C 0.039 0.767 2.025; H -0.773 -0.960 3.077; H -1.979 0.240 2.655; H -0.876 0.540 3.992; H -0.132 1.845 1.959; H 1.068 0.658 2.384"}}], "notes_on_the_results": {"remarks": ["The dimer is bridged by 2 H."]}, "run_times": ["search over shapes, conformers and spins, with the learned potential OrbMol-v2, 2 runs (10 to 20 atoms): 40 to 263 s each on 4 vCPUs (AMD EPYC).", "PBE0-D3(BJ) relaxations and vibrations, in the DFT code (20 atoms): 417 s on 8 vCPUs (AMD EPYC).", "single points in four functionals, with PBE0's charges and bond orders, in the DFT code (20 atoms): 182 s on 8 vCPUs (AMD EPYC).", "PBE0-D3(BJ) relaxations and vibrations, in the DFT code (10 atoms): 124 s on 4 vCPUs (AMD EPYC).", "single points in four functionals, with PBE0's charges and bond orders, in the DFT code (10 atoms): 75 s on 4 vCPUs (AMD EPYC).", "PBE0 single points without and with spin–orbit coupling, in the DFT code (20 atoms): 20 s on 8 vCPUs (AMD EPYC).", "CCSD(T) in a triple-zeta basis, and MP2 in a quadruple-zeta one, in the DFT code (20 atoms): 229 s on 32 vCPUs (Intel Xeon).", "PBE0 single points without and with spin–orbit coupling, in the DFT code (10 atoms): 13 s on 4 vCPUs (AMD EPYC).", "CCSD(T) in a triple-zeta basis, and MP2 in a quadruple-zeta one, in the DFT code (10 atoms): 39 s on 8 vCPUs (AMD EPYC)."]}